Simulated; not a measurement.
{"formula": "HfTaMnRu", "space_group": "P4mm", "property": "orbital make-up of the electronic states", "method": {"name": "r²SCAN, with Löwdin's projections of the states", "program": "our DFT code", "known_error": "In our tests on 61 crystals, our DFT code and VASP agreed within 0.05 eV on a centre and 1 point on a share nine times in ten, but another choice of orbitals often changes a share by 10 to 60% of itself, and typically moves a centre by 0.1 eV, or by 0.3 for an early metal's d and 0.7 for a metal's p."}, "notes": ["Our DFT code projects the states on free atoms' orbitals, made orthogonal by Löwdin's method, and our own script averages over energy, so counts and shares are approximate.", "A shell's centre is the mean energy of the middle 80% of its filled states, over all its element's atoms, and its marks are the means around their 10% and 90% points. Its count includes its share of the bonds, so a formally empty shell has one too.", "Energies are from the Fermi level, and states are counted down to −12 eV, or −17 for Hf 5d and Ta 5d. A shell may have gaps between its marks, so its centre is a mean and needn't be a level. Weight in a distant band can pull a mark far out, and the centre too.", "Densities of states are of both spins, and are converged to about 5%, except beside narrow peaks and in dips. Those at the Fermi level are averaged over about 0.1 eV, so beside a steep edge they take in its tail.", "The rest of the states lies in shells that aren't named, such as most elements' outer s, or in no orbital, as between the atoms. Most metals' empty p shells aren't projected on, so their neighbours' counts and shares take in part of that weight.", "These states are calculated without spin–orbit coupling, which would split Hf 5d and Ta 5d."], "structure": {"cell": {"a": 3.135, "c": 6.318}, "sites": [["Hf", "1a", 0, 0, 0], ["Ta", "1a", 0, 0, 0.4826], ["Mn", "1b", 0.5, 0.5, 0.2547], ["Ru", "1b", 0.5, 0.5, 0.7342]], "relaxed_in": "r²SCAN", "starting_structure": "a calculated one from the Alexandria database"}, "values": {"filled_shells": {"Hf 5d": {"electrons_per_atom": 3.0, "centre_eV": -2.79, "lower_mark_eV": -4.8, "upper_mark_eV": -1.2}, "Ta 5d": {"electrons_per_atom": 3.8, "centre_eV": -3.14, "lower_mark_eV": -5.0, "upper_mark_eV": -1.4}, "Mn 3d": {"electrons_per_atom": 6.0, "centre_eV": -1.78, "lower_mark_eV": -3.4, "upper_mark_eV": -0.9}, "Ru 4d": {"electrons_per_atom": 7.3, "centre_eV": -3.19, "lower_mark_eV": -4.9, "upper_mark_eV": -1.5}}, "states_at_the_fermi_level_per_eV_per_atom": 0.19, "mean_states_per_eV_per_atom_in_ranges_from_the_fermi_level": {"−1.5 to 0 eV": 0.77, "−0.3 to 0 eV": 0.14, "0 to 0.3 eV": 0.25, "0 to 1.5 eV": 0.97}, "shares_at_the_fermi_level_percent": {"Mn 3d": 22, "Ta 5d": 20, "Hf 5d": 18, "Ru 4d": 17, "the rest": 24}, "states_at_the_fermi_level_per_eV_per_atom_of_its_element": {"Hf 5d": 0.14, "Ta 5d": 0.15, "Mn 3d": 0.17, "Ru 4d": 0.13}}, "ground_state": {"method": "r²SCAN", "program": "our DFT code", "energy_above_hull_meV_per_atom": 91, "magnetic_order": "none"}, "notes_on_the_results": {"notes": ["Within 1.5 eV of the Fermi level the density of states, per eV and atom and averaged over about 0.1 eV, is highest (1.81) at +1.05 eV. Within 1.5 eV of the Fermi level it is lowest (0.13) at −0.10 eV."]}, "run_times": {"this_property": ["Our DFT code, r²SCAN single point with density of states (4 atoms, 726 k-points, 4,851-point k-mesh for the density of states): 96 s on 4 vCPUs (Intel Xeon)."]}}